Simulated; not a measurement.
{"formula": "K2TlVO4", "space_group": "Pmmn", "property": "Bader charges", "method": {"name": "r²SCAN, with Bader's analysis of the density", "program": "our DFT code", "known_error": "In our tests on over 100 crystals, our DFT code's and VASP's mean charges of an element differed by 0.01 e in the median, and by about 0.3 e at most, in perchlorates, where our DFT code's match a calculation with all the electrons."}, "notes": ["A Bader charge is not an oxidation state: in a salt it's usually smaller, and in an alloy it also counts how the atoms share the space.", "Our own script averages the atoms' charges, and gives any maximum of the density on a bond between two like atoms of a non-metal or metalloid to those atoms.", "The values leave out spin–orbit coupling.", "The remaining notes are on the crystal's structure and ground state.", "In a chromate or an alkali metal's vanadate, the gap in r²SCAN can be too wide, as four were by 15 to 23% in our tests.", "With spin–orbit coupling a gap in r²SCAN is usually too narrow, so it needn't be nearer the real one than the gap without."], "structure": {"origin_choice": 2, "cell": {"a": 5.812, "b": 8.42, "c": 6.011}, "sites": [["K", "4e", 0.25, 0.0115, 0.2307], ["Tl", "2a", 0.25, 0.25, 0.7012], ["V", "2b", 0.25, 0.75, 0.8154], ["O", "4e", 0.25, 0.581, 0.6602], ["O", "4f", 0.5105, 0.25, 0.014]], "relaxed_in": "r²SCAN", "starting_structure": "a calculated one from the Alexandria database"}, "values": {"mean_charges_e": {"K": 0.85, "Tl": 0.73, "V": 2.21, "O": -1.16}, "mean_basin_volumes_Å3": {"K": 19.5, "Tl": 30.1, "V": 7.5, "O": 17.6}}, "ground_state": {"method": "r²SCAN", "program": "our DFT code", "energy_above_hull_meV_per_atom": 0, "magnetic_order": "none"}, "notes_on_the_results": {"notes": ["The remaining notes are on the crystal's structure and ground state.", "The crystal's relaxation began in space group Pmn2_1 with 16 atoms in the primitive cell, and ended within 0.03 Å of the higher symmetry of space group Pmmn."]}, "run_times": {"this_property": ["Our DFT code, r²SCAN single point with Bader charges (16 atoms, 144 k-points): 48 s on 4 vCPUs (Intel Xeon)."]}}